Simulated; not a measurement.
{"formula": "LaTcSi", "space_group": "P4/nmm", "property": "Bader charges", "method": {"name": "r²SCAN, with Bader's analysis of the density", "program": "our DFT code", "known_error": "In our tests on over 100 crystals, our DFT code's and VASP's mean charges of an element differed by 0.01 e in the median, and by about 0.3 e at most, in perchlorates, where our DFT code's match a calculation with all the electrons."}, "notes": ["A Bader charge is not an oxidation state: in a salt it's usually smaller, and in an alloy it also counts how the atoms share the space.", "Our own script averages the atoms' charges, and gives any maximum of the density on a bond between two like atoms of a non-metal or metalloid to those atoms.", "Electrons between the atoms, as in an electride, count as an atom's unless the density has a maximum there."], "structure": {"origin_choice": 2, "cell": {"a": 4.425, "c": 6.734}, "sites": [["La", "2c", 0.25, 0.25, 0.309], ["Tc", "2a", 0.75, 0.25, 0], ["Si", "2c", 0.25, 0.25, 0.8366]], "relaxed_in": "r²SCAN", "starting_structure": "a calculated one from the Open Quantum Materials Database"}, "values": {"mean_charges_e": {"La": 1.26, "Tc": -0.67, "Si": -0.58}, "mean_basin_volumes_Å3": {"La": 25.6, "Tc": 18.9, "Si": 21.4}}, "ground_state": {"method": "r²SCAN", "program": "our DFT code", "energy_above_hull_meV_per_atom": 0, "magnetic_order": "none"}, "run_times": {"this_property": ["Our DFT code, r²SCAN single point with Bader charges (6 atoms, 640 k-points): 34 s on 4 vCPUs (Intel Xeon)."]}}